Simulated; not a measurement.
{"formula": "Sc4NiCu2Ag", "space_group": "R-3m", "property": "orbital make-up of the electronic states", "method": {"name": "r²SCAN, with Löwdin's projections of the states", "program": "our DFT code", "known_error": "In our tests on 61 crystals, our DFT code and VASP agreed within 0.05 eV on a centre and 1 point on a share nine times in ten, but another choice of orbitals often changes a share by 10 to 60% of itself, and typically moves a centre by 0.1 eV, or by 0.3 for an early metal's d and 0.7 for a metal's p."}, "notes": ["Our DFT code projects the states on free atoms' orbitals, made orthogonal by Löwdin's method, and our own script averages over energy, so counts and shares are approximate.", "A shell's centre is the mean energy of the middle 80% of its filled states, over all its element's atoms, and its marks are the means around their 10% and 90% points. Its count includes its share of the bonds, so a formally empty shell has one too.", "Energies are from the Fermi level, and states are counted down to −12 eV, or −17 for Sc 3d. A shell may have gaps between its marks, so its centre is a mean and needn't be a level. Weight in a distant band can pull a mark far out, and the centre too.", "Densities of states are of both spins, and are converged to about 5%, except beside narrow peaks and in dips. Those at the Fermi level are averaged over about 0.1 eV, so beside a steep edge they take in its tail.", "The rest of the states lies in shells that aren't named, such as most elements' outer s, or in no orbital, as between the atoms. Most metals' empty p shells aren't projected on, so their neighbours' counts and shares take in part of that weight.", "The d shell of Sc is wide enough to take in part of the neighbours' states, so its weight in the filled states and at the Fermi level can be too high."], "structure": {"cell": {"a": 4.614, "c": 22.567}, "sites": [["Sc", "6c", 0, 0, 0.1187], ["Sc", "6c", 0, 0, 0.3698], ["Ni", "3a", 0, 0, 0], ["Cu", "6c", 0, 0, 0.2476], ["Ag", "3b", 0, 0, 0.5]], "relaxed_in": "r²SCAN", "starting_structure": "a calculated one from the Alexandria database"}, "values": {"filled_shells": {"Sc 3d": {"electrons_per_atom": 1.9, "centre_eV": -1.88, "lower_mark_eV": -4.3, "upper_mark_eV": -0.2}, "Ni 3d": {"electrons_per_atom": 8.9, "centre_eV": -2.05, "lower_mark_eV": -2.7, "upper_mark_eV": -1.4}, "Cu 3d": {"electrons_per_atom": 9.7, "centre_eV": -3.31, "lower_mark_eV": -3.7, "upper_mark_eV": -2.7}, "Ag 4d": {"electrons_per_atom": 9.7, "centre_eV": -5.59, "lower_mark_eV": -5.8, "upper_mark_eV": -4.8}}, "states_at_the_fermi_level_per_eV_per_atom": 0.69, "mean_states_per_eV_per_atom_in_ranges_from_the_fermi_level": {"−1.5 to 0 eV": 0.59, "−0.3 to 0 eV": 0.73, "0 to 0.3 eV": 0.64, "0 to 1.5 eV": 0.91}, "shares_at_the_fermi_level_percent": {"Sc 3d": 57, "Ni 3d": 8, "Cu 3d": 4, "Ag 4d": 1, "the rest": 30}, "states_at_the_fermi_level_per_eV_per_atom_of_its_element": {"Sc 3d": 0.78, "Ni 3d": 0.43, "Cu 3d": 0.12, "Ag 4d": 0.069}}, "ground_state": {"method": "r²SCAN", "program": "our DFT code", "energy_above_hull_meV_per_atom": 13, "magnetic_order": "none"}, "notes_on_the_results": {"notes": ["Within 1.5 eV of the Fermi level the density of states, per eV and atom and averaged over about 0.1 eV, is highest (2.03) at +0.85 eV. It stays above half of that from +0.58 to +0.97 eV. Within 1.5 eV of the Fermi level it is lowest (0.21) at +1.15 eV."]}, "run_times": {"this_property": ["Our DFT code, r²SCAN single point with density of states (8 atoms, 9×9×9 k-mesh, 17×17×17 k-mesh for the density of states): 32 s on 16 vCPUs (AMD EPYC)."]}}